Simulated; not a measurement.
{"formula": "CeScO2Se", "space_group": "P4mm", "property": "band gap", "method": {"name": "HSE06, without phonons or spin–orbit coupling", "program": "dft", "known_error": "We have no test on such magnets, and in our tests on 44 magnetic insulators of 3d metals HSE06 missed the measured gap by 0.7 eV on average."}, "notes": ["Whether the gap is direct is judged in the zone of the magnetic cell, which is twice as large as the crystal's primitive cell and folds its bands.", "The remaining notes are on the crystal's structure and ground state.", "r²SCAN leaves the 4f electron of trivalent Ce at the Fermi level, which can make an insulator a metal. A partly filled 4f shell has several states in r²SCAN, and a calculation can end in one that is up to 0.1 eV per atom above the lowest.", "r²SCAN can choose the wrong magnetic order, or give one to a crystal that really has none."], "caution": "The crystal's structure or ground state is in some doubt; see the notes after the results.", "values": {"band_gap_eV": 3.21, "gap_type": "indirect, but nearly direct", "least_direct_gap_eV": 3.23}, "structure": {"cell": {"a": 3.972, "c": 6.062}, "sites": [["Ce", "1a", 0, 0, 0], ["Sc", "1b", 0.5, 0.5, 0.3299], ["O", "2c", 0.5, 0, 0.2243], ["Se", "1b", 0.5, 0.5, 0.7621]], "relaxed_in": "r²SCAN", "starting_structure": "a calculated one from the Alexandria database"}, "ground_state": {"method": "r²SCAN", "program": "dft", "energy_above_hull_meV_per_atom": 33, "band_gap_eV": 0.74, "magnetic_order": "antiferromagnetic", "kind_of_order_is_decided_in_this_method": false}, "notes_on_the_results": {"notes": ["The remaining notes are on the crystal's structure and ground state.", "The magnetic order is undecided, since the states that were compared may fill their orbitals differently."]}, "run_times": {"this_property": ["HSE06 single point with band energies (10 atoms, 54 k-points, bands at 4 k-points, spin-polarised): 2.6 min on 16 vCPUs (Intel Xeon)."]}}